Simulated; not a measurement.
{"series": "on amorphous SiO₂ with 4.1 OH per nm²: SiH₃L binds at O–H and loses L as HL", "what_changes": "the ligand L", "about": "These values are gathered from the members' own records, and the series may have further members that aren't given here. A pair of members is compared in the methods that have both. The methods disagree on it if two put it in opposite orders, each by more than any stated margin, and it's otherwise too close to tell if one is within that margin. Signs are counted likewise. A percentage is null where the mean size is within the margin. Agreement between methods doesn't show that they're right.", "quantities": [{"quantity": "the barrier from the lowest earlier minimum on the surface to the saddle, in eV", "methods_and_checks": ["Plane-wave PAW DFT on slabs in VASP 6.6.1, with no zero-point terms. A learned potential proposed the structures, r²SCAN+rVV10 converged them, and any other method is a single point on those. This sort of step missed our check against measurements. Against 4 measured apparent activation energies, of silanes with silica's OH and of water with Al–CH₃, with zero-point terms added, r²SCAN+rVV10 was off by 0.27 eV on average (31% of their mean size), and too low in 2. On the same structures the error was 0.26 eV (30%) in HSE06-D3(BJ), 0.28 eV (33%) in rev-vdW-DF2, 0.48 eV (56%) in RPBE. Of 5 differences over 0.3 eV between those cases, r²SCAN+rVV10 had the right sign in 3, and was off by 0.45 eV (55%) on average. One reference was measured in supercritical CO₂, and one is our slope through two measured rates. No barrier of a metal precursor, or on a nitride, was checked. As a rough test of energies, one molecule's ligand exchanges in r²SCAN+rVV10 released this share of a whole cycle's measured heat, which includes the film's condensation: 72% for Al₂O₃. These checks, and any counts of repeated searches, are from calculations in our DFT code, another code. On our DFT code's structures for 81 cases, VASP's barriers and energies differed from that code's by a mean 0.016 eV in r²SCAN+rVV10 (1.4% of their mean size), by 0.009 eV or less in HSE06-D3(BJ) and RPBE (under 1%), and by 0.031 eV in rev-vdW-DF2 (3%). In the 38 quickest of 64 cases that were repeated whole, r²SCAN+rVV10's values differed by a median 0.013 eV (1%). But three of those searches ended with another path or site, and had values up to fourfold, or 1.5 eV, apart. RPBE has no dispersion term, so can put a state that dispersion binds, as it does a large adsorbed molecule, far too high. The methods' agreement is therefore also counted without it. A value “on a cluster” is a hybrid's on the slab, corrected to the named method on a cluster that is cut from it, and so isn't independent of that hybrid's."], "members": [{"member": "Cl", "note": "It lies at whichever site of one amorphous patch its own search chose, so a difference from another member can be that of their sites.", "r²SCAN+rVV10": 0.95, "CCSD(T) on a cluster": 1.17, "HSE06-D3(BJ)": 1.09, "rev-vdW-DF2": 0.99, "RPBE": 1.12, "ωB97M-V on a cluster": 1.09}, {"member": "NsBu₂", "note": "Its own record lists a doubt. Its barrier is out of a deeper well, in which a bond has already changed. It lies at whichever site of one amorphous patch its own search chose, so a difference from another member can be that of their sites.", "r²SCAN+rVV10": 0.11, "HSE06-D3(BJ)": 0.12, "rev-vdW-DF2": 0.14, "RPBE": 0.27, "ωB97M-V on a cluster": 0.13}], "agreement": {"margin": 0.03, "all methods but CCSD(T) on a cluster and RPBE and ωB97M-V on a cluster": {"on_each_member's_sign": {"agree": 2, "disagree": 0}, "on_each_pair's_order": {"agree": 1, "disagree": 0}}, "all methods": {"on_each_member's_sign": {"agree": 2, "disagree": 0}, "on_each_pair's_order": {"agree": 1, "disagree": 0}}, "HSE06-D3(BJ) against r²SCAN+rVV10": {"on_each_member's_sign": {"agree": 2, "disagree": 0}, "on_each_pair's_order": {"agree": 1, "disagree": 0}, "mean_difference": 0.075, "mean_absolute_difference_as_percent_of_the_mean_size": 14.2, "mean_absolute_difference_in_changes_between_members_as_percent_of_their_mean_size": 15.5}, "rev-vdW-DF2 against r²SCAN+rVV10": {"on_each_member's_sign": {"agree": 2, "disagree": 0}, "on_each_pair's_order": {"agree": 1, "disagree": 0}, "mean_difference": 0.035, "mean_absolute_difference_as_percent_of_the_mean_size": 6.6, "mean_absolute_difference_in_changes_between_members_as_percent_of_their_mean_size": 1.2}, "RPBE against r²SCAN+rVV10": {"on_each_member's_sign": {"agree": 2, "disagree": 0}, "on_each_pair's_order": {"agree": 1, "disagree": 0}, "mean_difference": 0.165, "mean_absolute_difference_as_percent_of_the_mean_size": 31.1, "mean_absolute_difference_in_changes_between_members_as_percent_of_their_mean_size": 1.2}, "ωB97M-V on a cluster against r²SCAN+rVV10": {"on_each_member's_sign": {"agree": 2, "disagree": 0}, "on_each_pair's_order": {"agree": 1, "disagree": 0}, "mean_difference": 0.08, "mean_absolute_difference_as_percent_of_the_mean_size": 15.1, "mean_absolute_difference_in_changes_between_members_as_percent_of_their_mean_size": 14.3}}}, {"quantity": "the largest rise on the whole way from the reactants to the products, any desorption included, in eV", "methods_and_checks": ["Plane-wave PAW DFT on slabs in VASP 6.6.1, with no zero-point terms. A learned potential proposed the structures, r²SCAN+rVV10 converged them, and any other method is a single point on those. This sort of step missed our check against measurements. Against 4 measured apparent activation energies, of silanes with silica's OH and of water with Al–CH₃, with zero-point terms added, r²SCAN+rVV10 was off by 0.27 eV on average (31% of their mean size), and too low in 2. On the same structures the error was 0.26 eV (30%) in HSE06-D3(BJ), 0.28 eV (33%) in rev-vdW-DF2, 0.48 eV (56%) in RPBE. Of 5 differences over 0.3 eV between those cases, r²SCAN+rVV10 had the right sign in 3, and was off by 0.45 eV (55%) on average. One reference was measured in supercritical CO₂, and one is our slope through two measured rates. No barrier of a metal precursor, or on a nitride, was checked. As a rough test of energies, one molecule's ligand exchanges in r²SCAN+rVV10 released this share of a whole cycle's measured heat, which includes the film's condensation: 72% for Al₂O₃. These checks, and any counts of repeated searches, are from calculations in our DFT code, another code. On our DFT code's structures for 81 cases, VASP's barriers and energies differed from that code's by a mean 0.016 eV in r²SCAN+rVV10 (1.4% of their mean size), by 0.009 eV or less in HSE06-D3(BJ) and RPBE (under 1%), and by 0.031 eV in rev-vdW-DF2 (3%). In the 38 quickest of 64 cases that were repeated whole, r²SCAN+rVV10's values differed by a median 0.013 eV (1%). But three of those searches ended with another path or site, and had values up to fourfold, or 1.5 eV, apart. RPBE has no dispersion term, so can put a state that dispersion binds, as it does a large adsorbed molecule, far too high. The methods' agreement is therefore also counted without it. A value “on a cluster” is a hybrid's on the slab, corrected to the named method on a cluster that is cut from it, and so isn't independent of that hybrid's."], "members": [{"member": "Cl", "note": "It lies at whichever site of one amorphous patch its own search chose, so a difference from another member can be that of their sites.", "r²SCAN+rVV10": 0.95, "CCSD(T) on a cluster": 1.17, "HSE06-D3(BJ)": 1.09, "rev-vdW-DF2": 0.99, "RPBE": 1.2, "ωB97M-V on a cluster": 1.09}, {"member": "NsBu₂", "note": "Its own record lists a doubt. Its barrier is out of a deeper well, in which a bond has already changed. It lies at whichever site of one amorphous patch its own search chose, so a difference from another member can be that of their sites.", "r²SCAN+rVV10": 0.68, "HSE06-D3(BJ)": 0.77, "rev-vdW-DF2": 0.63, "RPBE": 0.59, "ωB97M-V on a cluster": 0.79}], "agreement": {"margin": 0.03, "all methods but CCSD(T) on a cluster and RPBE and ωB97M-V on a cluster": {"on_each_member's_sign": {"agree": 2, "disagree": 0}, "on_each_pair's_order": {"agree": 1, "disagree": 0}}, "all methods": {"on_each_member's_sign": {"agree": 2, "disagree": 0}, "on_each_pair's_order": {"agree": 1, "disagree": 0}}, "HSE06-D3(BJ) against r²SCAN+rVV10": {"on_each_member's_sign": {"agree": 2, "disagree": 0}, "on_each_pair's_order": {"agree": 1, "disagree": 0}, "mean_difference": 0.115, "mean_absolute_difference_as_percent_of_the_mean_size": 14.1, "mean_absolute_difference_in_changes_between_members_as_percent_of_their_mean_size": 18.5}, "rev-vdW-DF2 against r²SCAN+rVV10": {"on_each_member's_sign": {"agree": 2, "disagree": 0}, "on_each_pair's_order": {"agree": 1, "disagree": 0}, "mean_difference": -0.005, "mean_absolute_difference_as_percent_of_the_mean_size": 5.5, "mean_absolute_difference_in_changes_between_members_as_percent_of_their_mean_size": 33.3}, "RPBE against r²SCAN+rVV10": {"on_each_member's_sign": {"agree": 2, "disagree": 0}, "on_each_pair's_order": {"agree": 1, "disagree": 0}, "mean_difference": 0.08, "mean_absolute_difference_as_percent_of_the_mean_size": 20.9, "mean_absolute_difference_in_changes_between_members_as_percent_of_their_mean_size": 125.9}, "ωB97M-V on a cluster against r²SCAN+rVV10": {"on_each_member's_sign": {"agree": 2, "disagree": 0}, "on_each_pair's_order": {"agree": 1, "disagree": 0}, "mean_difference": 0.125, "mean_absolute_difference_as_percent_of_the_mean_size": 15.3, "mean_absolute_difference_in_changes_between_members_as_percent_of_their_mean_size": 11.1}}}, {"quantity": "the saddle's energy from the gas, in eV", "methods_and_checks": ["Plane-wave PAW DFT on slabs in VASP 6.6.1, with no zero-point terms. A learned potential proposed the structures, r²SCAN+rVV10 converged them, and any other method is a single point on those. This sort of step missed our check against measurements. Against 4 measured apparent activation energies, of silanes with silica's OH and of water with Al–CH₃, with zero-point terms added, r²SCAN+rVV10 was off by 0.27 eV on average (31% of their mean size), and too low in 2. On the same structures the error was 0.26 eV (30%) in HSE06-D3(BJ), 0.28 eV (33%) in rev-vdW-DF2, 0.48 eV (56%) in RPBE. Of 5 differences over 0.3 eV between those cases, r²SCAN+rVV10 had the right sign in 3, and was off by 0.45 eV (55%) on average. One reference was measured in supercritical CO₂, and one is our slope through two measured rates. No barrier of a metal precursor, or on a nitride, was checked. As a rough test of energies, one molecule's ligand exchanges in r²SCAN+rVV10 released this share of a whole cycle's measured heat, which includes the film's condensation: 72% for Al₂O₃. These checks, and any counts of repeated searches, are from calculations in our DFT code, another code. On our DFT code's structures for 81 cases, VASP's barriers and energies differed from that code's by a mean 0.016 eV in r²SCAN+rVV10 (1.4% of their mean size), by 0.009 eV or less in HSE06-D3(BJ) and RPBE (under 1%), and by 0.031 eV in rev-vdW-DF2 (3%). In the 38 quickest of 64 cases that were repeated whole, r²SCAN+rVV10's values differed by a median 0.013 eV (1%). But three of those searches ended with another path or site, and had values up to fourfold, or 1.5 eV, apart. RPBE has no dispersion term, so can put a state that dispersion binds, as it does a large adsorbed molecule, far too high. The methods' agreement is therefore also counted without it. A value “on a cluster” is a hybrid's on the slab, corrected to the named method on a cluster that is cut from it, and so isn't independent of that hybrid's."], "members": [{"member": "Cl", "note": "It lies at whichever site of one amorphous patch its own search chose, so a difference from another member can be that of their sites.", "r²SCAN+rVV10": 0.4, "CCSD(T) on a cluster": 0.55, "HSE06-D3(BJ)": 0.45, "rev-vdW-DF2": 0.44, "RPBE": 1.2, "ωB97M-V on a cluster": 0.46}, {"member": "NsBu₂", "note": "Its own record lists a doubt. Its barrier is out of a deeper well, in which a bond has already changed. It lies at whichever site of one amorphous patch its own search chose, so a difference from another member can be that of their sites.", "r²SCAN+rVV10": -1.02, "HSE06-D3(BJ)": -1.05, "rev-vdW-DF2": -1.0, "RPBE": 0.59, "ωB97M-V on a cluster": -0.98}], "agreement": {"margin": 0.03, "all methods but CCSD(T) on a cluster and RPBE and ωB97M-V on a cluster": {"on_each_member's_sign": {"agree": 2, "disagree": 0}, "on_each_pair's_order": {"agree": 1, "disagree": 0}}, "all methods": {"on_each_member's_sign": {"agree": 1, "disagree": 1}, "on_each_pair's_order": {"agree": 1, "disagree": 0}}, "HSE06-D3(BJ) against r²SCAN+rVV10": {"on_each_member's_sign": {"agree": 2, "disagree": 0}, "on_each_pair's_order": {"agree": 1, "disagree": 0}, "mean_difference": 0.01, "mean_absolute_difference_as_percent_of_the_mean_size": 5.6, "mean_absolute_difference_in_changes_between_members_as_percent_of_their_mean_size": 5.6}, "rev-vdW-DF2 against r²SCAN+rVV10": {"on_each_member's_sign": {"agree": 2, "disagree": 0}, "on_each_pair's_order": {"agree": 1, "disagree": 0}, "mean_difference": 0.03, "mean_absolute_difference_as_percent_of_the_mean_size": 4.2, "mean_absolute_difference_in_changes_between_members_as_percent_of_their_mean_size": 1.4}, "RPBE against r²SCAN+rVV10": {"on_each_member's_sign": {"agree": 1, "disagree": 1}, "on_each_pair's_order": {"agree": 1, "disagree": 0}, "mean_difference": 1.2, "mean_absolute_difference_as_percent_of_the_mean_size": 169.7, "mean_absolute_difference_in_changes_between_members_as_percent_of_their_mean_size": 57.0}, "ωB97M-V on a cluster against r²SCAN+rVV10": {"on_each_member's_sign": {"agree": 2, "disagree": 0}, "on_each_pair's_order": {"agree": 1, "disagree": 0}, "mean_difference": 0.05, "mean_absolute_difference_as_percent_of_the_mean_size": 7.0, "mean_absolute_difference_in_changes_between_members_as_percent_of_their_mean_size": 1.4}}}, {"quantity": "the adsorption energy, in eV", "methods_and_checks": ["Plane-wave PAW DFT on slabs in VASP 6.6.1, with no zero-point terms. A learned potential proposed the structures, r²SCAN+rVV10 converged them, and any other method is a single point on those. This sort of step missed our check against measurements. Against 4 measured apparent activation energies, of silanes with silica's OH and of water with Al–CH₃, with zero-point terms added, r²SCAN+rVV10 was off by 0.27 eV on average (31% of their mean size), and too low in 2. On the same structures the error was 0.26 eV (30%) in HSE06-D3(BJ), 0.28 eV (33%) in rev-vdW-DF2, 0.48 eV (56%) in RPBE. Of 5 differences over 0.3 eV between those cases, r²SCAN+rVV10 had the right sign in 3, and was off by 0.45 eV (55%) on average. One reference was measured in supercritical CO₂, and one is our slope through two measured rates. No barrier of a metal precursor, or on a nitride, was checked. As a rough test of energies, one molecule's ligand exchanges in r²SCAN+rVV10 released this share of a whole cycle's measured heat, which includes the film's condensation: 72% for Al₂O₃. These checks, and any counts of repeated searches, are from calculations in our DFT code, another code. On our DFT code's structures for 81 cases, VASP's barriers and energies differed from that code's by a mean 0.016 eV in r²SCAN+rVV10 (1.4% of their mean size), by 0.009 eV or less in HSE06-D3(BJ) and RPBE (under 1%), and by 0.031 eV in rev-vdW-DF2 (3%). In the 38 quickest of 64 cases that were repeated whole, r²SCAN+rVV10's values differed by a median 0.013 eV (1%). But three of those searches ended with another path or site, and had values up to fourfold, or 1.5 eV, apart. RPBE has no dispersion term, so can put a state that dispersion binds, as it does a large adsorbed molecule, far too high. The methods' agreement is therefore also counted without it. A value “on a cluster” is a hybrid's on the slab, corrected to the named method on a cluster that is cut from it, and so isn't independent of that hybrid's."], "members": [{"member": "Cl", "note": "It lies at whichever site of one amorphous patch its own search chose, so a difference from another member can be that of their sites.", "r²SCAN+rVV10": -0.56, "CCSD(T) on a cluster": -0.63, "HSE06-D3(BJ)": -0.64, "rev-vdW-DF2": -0.55, "RPBE": 0.07, "ωB97M-V on a cluster": -0.63}, {"member": "NsBu₂", "note": "Its own record lists a doubt. Its barrier is out of a deeper well, in which a bond has already changed. It lies at whichever site of one amorphous patch its own search chose, so a difference from another member can be that of their sites.", "r²SCAN+rVV10": -1.08, "HSE06-D3(BJ)": -1.12, "rev-vdW-DF2": -1.04, "RPBE": 0.31, "ωB97M-V on a cluster": -1.12}], "agreement": {"margin": 0.03, "all methods but CCSD(T) on a cluster and RPBE and ωB97M-V on a cluster": {"on_each_member's_sign": {"agree": 2, "disagree": 0}, "on_each_pair's_order": {"agree": 1, "disagree": 0}}, "all methods": {"on_each_member's_sign": {"agree": 0, "disagree": 2}, "on_each_pair's_order": {"agree": 0, "disagree": 1}}, "HSE06-D3(BJ) against r²SCAN+rVV10": {"on_each_member's_sign": {"agree": 2, "disagree": 0}, "on_each_pair's_order": {"agree": 1, "disagree": 0}, "mean_difference": -0.06, "mean_absolute_difference_as_percent_of_the_mean_size": 7.3, "mean_absolute_difference_in_changes_between_members_as_percent_of_their_mean_size": 7.7}, "rev-vdW-DF2 against r²SCAN+rVV10": {"on_each_member's_sign": {"agree": 2, "disagree": 0}, "on_each_pair's_order": {"agree": 1, "disagree": 0}, "mean_difference": 0.025, "mean_absolute_difference_as_percent_of_the_mean_size": 3.0, "mean_absolute_difference_in_changes_between_members_as_percent_of_their_mean_size": 5.8}, "RPBE against r²SCAN+rVV10": {"on_each_member's_sign": {"agree": 0, "disagree": 2}, "on_each_pair's_order": {"agree": 0, "disagree": 1}, "mean_difference": 1.01, "mean_absolute_difference_as_percent_of_the_mean_size": 123.2, "mean_absolute_difference_in_changes_between_members_as_percent_of_their_mean_size": 146.2}, "ωB97M-V on a cluster against r²SCAN+rVV10": {"on_each_member's_sign": {"agree": 2, "disagree": 0}, "on_each_pair's_order": {"agree": 1, "disagree": 0}, "mean_difference": -0.055, "mean_absolute_difference_as_percent_of_the_mean_size": 6.7, "mean_absolute_difference_in_changes_between_members_as_percent_of_their_mean_size": 5.8}}}, {"quantity": "the reaction energy, in eV", "methods_and_checks": ["Plane-wave PAW DFT on slabs in VASP 6.6.1, with no zero-point terms. A learned potential proposed the structures, r²SCAN+rVV10 converged them, and any other method is a single point on those. This sort of step missed our check against measurements. Against 4 measured apparent activation energies, of silanes with silica's OH and of water with Al–CH₃, with zero-point terms added, r²SCAN+rVV10 was off by 0.27 eV on average (31% of their mean size), and too low in 2. On the same structures the error was 0.26 eV (30%) in HSE06-D3(BJ), 0.28 eV (33%) in rev-vdW-DF2, 0.48 eV (56%) in RPBE. Of 5 differences over 0.3 eV between those cases, r²SCAN+rVV10 had the right sign in 3, and was off by 0.45 eV (55%) on average. One reference was measured in supercritical CO₂, and one is our slope through two measured rates. No barrier of a metal precursor, or on a nitride, was checked. As a rough test of energies, one molecule's ligand exchanges in r²SCAN+rVV10 released this share of a whole cycle's measured heat, which includes the film's condensation: 72% for Al₂O₃. These checks, and any counts of repeated searches, are from calculations in our DFT code, another code. On our DFT code's structures for 81 cases, VASP's barriers and energies differed from that code's by a mean 0.016 eV in r²SCAN+rVV10 (1.4% of their mean size), by 0.009 eV or less in HSE06-D3(BJ) and RPBE (under 1%), and by 0.031 eV in rev-vdW-DF2 (3%). In the 38 quickest of 64 cases that were repeated whole, r²SCAN+rVV10's values differed by a median 0.013 eV (1%). But three of those searches ended with another path or site, and had values up to fourfold, or 1.5 eV, apart. RPBE has no dispersion term, so can put a state that dispersion binds, as it does a large adsorbed molecule, far too high. The methods' agreement is therefore also counted without it. A value “on a cluster” is a hybrid's on the slab, corrected to the named method on a cluster that is cut from it, and so isn't independent of that hybrid's."], "members": [{"member": "Cl", "note": "It lies at whichever site of one amorphous patch its own search chose, so a difference from another member can be that of their sites.", "r²SCAN+rVV10": -0.2, "HSE06-D3(BJ)": -0.25, "rev-vdW-DF2": -0.21, "RPBE": 0.08}, {"member": "NsBu₂", "note": "Its own record lists a doubt. Its barrier is out of a deeper well, in which a bond has already changed. It lies at whichever site of one amorphous patch its own search chose, so a difference from another member can be that of their sites.", "r²SCAN+rVV10": -0.82, "HSE06-D3(BJ)": -0.86, "rev-vdW-DF2": -0.79, "RPBE": -0.8}], "agreement": {"margin": 0.03, "all methods but RPBE": {"on_each_member's_sign": {"agree": 2, "disagree": 0}, "on_each_pair's_order": {"agree": 1, "disagree": 0}}, "all methods": {"on_each_member's_sign": {"agree": 1, "disagree": 1}, "on_each_pair's_order": {"agree": 1, "disagree": 0}}, "HSE06-D3(BJ) against r²SCAN+rVV10": {"on_each_member's_sign": {"agree": 2, "disagree": 0}, "on_each_pair's_order": {"agree": 1, "disagree": 0}, "mean_difference": -0.045, "mean_absolute_difference_as_percent_of_the_mean_size": 8.8, "mean_absolute_difference_in_changes_between_members_as_percent_of_their_mean_size": 1.6}, "rev-vdW-DF2 against r²SCAN+rVV10": {"on_each_member's_sign": {"agree": 2, "disagree": 0}, "on_each_pair's_order": {"agree": 1, "disagree": 0}, "mean_difference": 0.01, "mean_absolute_difference_as_percent_of_the_mean_size": 3.9, "mean_absolute_difference_in_changes_between_members_as_percent_of_their_mean_size": 6.5}, "RPBE against r²SCAN+rVV10": {"on_each_member's_sign": {"agree": 1, "disagree": 1}, "on_each_pair's_order": {"agree": 1, "disagree": 0}, "mean_difference": 0.15, "mean_absolute_difference_as_percent_of_the_mean_size": 29.4, "mean_absolute_difference_in_changes_between_members_as_percent_of_their_mean_size": 41.9}}}]}